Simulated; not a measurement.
{"formula": "RhPt3", "space_group": "Pm-3m", "property": "relaxed structure and formation energy", "method": {"name": "r²SCAN", "program": "dft", "known_error": "On alloys and other crystals with few anions or none in our tests, it missed measured formation enthalpies by 0.05 eV per atom and volumes by 1.5% on average. Its competing phases and elements may have used any of our builds. Put on one zero, their energies agreed within 0.13 meV per atom in nine of ten, but about one magnetic run in fifty ended in another state."}, "notes": ["A learned potential took the relaxation's first steps, and DFT finished it. No distortion of lower symmetry was looked for, except any that an order of spins or orbitals brings, so the crystal may be unstable against one.", "The values with spin–orbit coupling rest on a further run, with no atom moved and the spins started along c. All the others leave it out.", "The hull is built from a list of measured and predicted phases of these elements, in the same method. Most of those were relaxed by a learned potential and then loosely by DFT, which in a few left the potential's cell as it was.", "In our tests the cohesive energies of 22 transition metals missed by 0.4 eV per atom on average, and a compound carries its elements' errors in proportion.", "The states at the Fermi level are averaged over about 0.1 eV.", "The formation energy is relative to fcc Rh and fcc Pt.", "The relaxed crystal is itself among the listed phases, one from the Materials Project.", "The magnetic orders were compared without spin–orbit coupling, which is strong on Rh, and can change which is lowest."], "caution": "Some of these results are doubtful; see the notes after them.", "structure": {"cell": {"a": 3.913}, "sites": [["Rh", "1a", 0, 0, 0], ["Pt", "3c", 0, 0.5, 0.5]], "relaxed_in": "r²SCAN", "before_relaxation": {"source": "a calculated one from the Materials Project", "space_group": "Pm-3m", "cell": {"a": 3.91}, "sites": [["Rh", "1a", 0, 0, 0], ["Pt", "3c", 0, 0.5, 0.5]]}}, "values": {"formation_energy_eV_per_atom": -0.015, "energy_above_hull_meV_per_atom": 10, "cohesive_energy_eV_per_atom": 5.64, "band_gap_eV": 0.0, "states_at_fermi_level_per_eV_per_atom": 1.39, "unenhanced_sommerfeld_coefficient_mJ_per_K2_per_mol_of_atoms": 3.27, "density_g_per_cm3": 19.08, "volume_Å3_per_atom": 14.98, "magnetic_order": "ferromagnetic", "kind_of_order_is_decided_in_this_method": true, "net_moment_μB_per_formula_unit": 2.06, "formation_energy_with_spin_orbit_eV_per_atom": -0.023, "band_gap_with_spin_orbit_eV": 0.0, "states_at_fermi_level_with_spin_orbit_per_eV_per_atom": 1.45, "dimensions_of_bonding": 3, "is_polar": false, "nearest_neighbours_Å": {"Rh–Pt": 2.77}, "neighbours": {"Rh": "12 Pt at 2.77 Å [cuboctahedron]", "Pt": "4 Rh at 2.77 Å and 8 Pt at 2.77 Å [cuboctahedron]"}, "shortest_distances_of_other_pairs_Å": {"Rh–Rh": 3.91}, "lowest_mixture_of_other_formulas": [{"formula": "RhPt4", "space_group": "I4/m", "share_of_atoms": 0.625, "formation_energy_eV_per_atom": -0.02, "structure_is_from": "Alexandria"}, {"formula": "RhPt2", "space_group": "Immm", "share_of_atoms": 0.375, "formation_energy_eV_per_atom": -0.028, "structure_is_from": "Alexandria"}], "energy_above_that_mixture_meV_per_atom": 8}, "notes_on_the_results": {"notes": ["The crystal lies 10 meV per atom above another structure of this formula, one from the Materials Project in space group I4/mmm. That structure has a formation energy of −0.025 eV per atom and 15.0 Å³ per atom, and is listed with 4 atoms in its primitive cell. On its own mesh of k-points, that structure's gap is zero in r²SCAN.", "DFT often gives a metal weak moments that the real one lacks, so this one's may not be real.", "Spin–orbit coupling takes its largest spin moment from 0.74 to 0.34 μB."]}, "run_times": {"relaxation_and_ground_state": ["The learned potential PET-MAD, first guess at the structure, which DFT may not use (4 atoms): 11 s on 4 vCPUs (AMD EPYC).", "r²SCAN single point, 12 runs: from 5 s (4 atoms, 128 k-points, spin-polarised) to 16 s (8 atoms, 432 k-points, spin-polarised, light settings) on 4 vCPUs, summing to 1.9 min.", "r²SCAN relaxation, 4 runs (4 atoms): from 6 s (686 k-points, 5 steps) to 10 s (686 k-points, spin-polarised, 4 steps) on 4 vCPUs (AMD EPYC), summing to 32 s.", "r²SCAN relaxation (4 atoms, 3,456 k-points, spin-polarised, 5 steps): 9 s on 16 vCPUs (AMD EPYC).", "r²SCAN relaxation, 2 runs (8 atoms, 294 k-points, spin-polarised, 5 steps): 37 to 40 s each on 16 vCPUs (AMD EPYC).", "r²SCAN single point with band energies (4 atoms, 3,456 k-points, bands at 140 k-points, spin-polarised): 19 s on 4 vCPUs (Intel Xeon).", "r²SCAN single point with density of states (4 atoms, 2,916 k-points, spin-polarised): 14 s on 4 vCPUs (AMD EPYC).", "r²SCAN+SOC single point with density of states (4 atoms, 2,916 k-points): 27 s on 16 vCPUs (AMD EPYC).", "Together these used 43 vCPU-minutes."]}}